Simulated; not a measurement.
{"formula": "Ni2FeAsO6", "space_group": "R3", "property": "band gap and magnetic moments under pressure", "method": {"name": "r²SCAN+U (U = 2.4 eV on Ni and 2.5 eV on Fe), from cells of slightly less and more volume with the shape and atoms relaxed, at 0 K", "program": "dft", "known_error": "In our tests of r²SCAN on nine mostly stiff crystals without moments, the gap's dE/d ln V was on average 1.0 eV from the measured one and its dE/dP 7 meV per GPa, though a soft crystal's error per GPa can be many times that, and those tests say nothing of a magnet's slopes."}, "notes": ["The remaining notes are on the crystal's structure and ground state.", "In our tests on oxides, the gap in r²SCAN with a U missed measured ones by 0.5 eV on average, and was about as often too wide as too narrow.", "r²SCAN+U can choose the wrong magnetic order, or give one to a crystal that really has none."], "caution": "Some of these results are doubtful; see the notes after them.", "values": {"gap_slope_with_pressure_meV_per_GPa": 1.4, "gap_slope_with_log_volume_eV": -0.3, "least_direct_gap_slope_with_log_volume_eV": -0.28, "log_moment_slope_with_log_volume": 0.06, "hydrostatic_bulk_modulus_GPa": 206}, "structure": {"cell": {"a": 4.999, "c": 13.476}, "sites": [["Ni", "3a", 0, 0, 0], ["Ni", "3a", 0, 0, 0.4916], ["Fe", "3a", 0, 0, 0.2058], ["As", "3a", 0, 0, 0.6962], ["O", "9b", 0.0045, 0.3729, 0.4297], ["O", "9b", 0.0498, 0.6813, 0.2712]], "relaxed_in": "r²SCAN+U (U = 2.4 eV on Ni and 2.5 eV on Fe)", "starting_structure": "a calculated one from the Alexandria database"}, "ground_state": {"method": "r²SCAN+U", "program": "dft", "energy_above_hull_meV_per_atom": 53, "band_gap_eV": 2.13, "magnetic_order": "antiferromagnetic"}, "notes_on_the_results": {"notes": ["With 2% less and more volume (steps of 0.02 in ln V), and the shape and atoms relaxed, in the same magnetic order, the pressure changes by +4.33 and −3.92 GPa, which is a bulk modulus of 206 GPa. Each 1% of volume changes a by 0.30% and c by 0.40%.", "The r²SCAN+U gap changes by +6 meV when squeezed and by −6 meV when stretched, so dE/d ln V is −0.30 eV and dE/dP is 1.4 meV per GPa.", "The gap stays direct, so the least direct gap has nearly the same slope.", "The integral of the spin density's size, which is 0.87 μB per atom, changes by −0.12% when squeezed and by +0.12% when stretched, so d ln m/d ln V is 0.06.", "A slope of under 1 eV in the volume is within the method's error, so even its sign is unsure."]}, "run_times": {"this_property": ["r²SCAN+U relaxation in a fixed cell, 5 runs (20 atoms, 242 k-points, spin-polarised): from 24 s (1 step) to 46 s (5 steps) on 16 vCPUs (AMD EPYC), summing to 3.0 min.", "r²SCAN+U single point with band energies, 3 runs (20 atoms, 242 k-points, bands at 37 k-points, spin-polarised): 24 to 28 s each on 16 vCPUs (AMD EPYC), summing to 77 s.", "Together these used 69 vCPU-minutes."]}}